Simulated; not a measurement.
{"step": "IrF3* → IrF2* + F*", "face": "IrAl(110)", "about": "Part of a network of reactions for the thermal atomic layer deposition of IrAl on itself. The slab was cut from the crystal at rev-vdW-DF2's lattice (a = 3.006 Å), and is 6.5 Å thick, with its lowest 50% of atoms held and Al and Ir outermost. In rev-vdW-DF2 it had the lowest surface energy, by only 1 to 3%, of 8 endings of 5 low-index faces that aren't polar, each in its smallest cell, at chemical potentials midway between those of the film's equilibria with its two neighbouring solids. In rev-vdW-DF2's tests of this slab with Cl, CO and an adatom, a finer k-mesh than the energies' moved an energy of adsorption by up to 0.04 eV (2.2%), a wider cell (where the site was the same) by 0.02 eV (1.0%), and more held layers by 0.08 eV (4.1%), where the percentages are of those energies' mean size.", "method": "Plane-wave PAW DFT in our DFT code. rev-vdW-DF2 made the structures and vibrations, from starts that learned potentials proposed, and r²SCAN+rVV10, optB88-vdW and RPBE are single points on those structures. optB88-vdW is close kin to rev-vdW-DF2, so their agreement shows little, and RPBE has no dispersion, so it binds large fragments too weakly. A star marks what is adsorbed. Each fragment is alone in its cell on a clean face, where a film that grows is crowded and rough. Energies are electronic, with no zero-point energy unless they say so. The slab is Al32Ir32, with its lowest 32 atoms held, in a cell of 1.02 nm² by 22.5 Å, with a dipole correction. Its k-mesh is 2×2 shifted for structures and 3×3 for energies, which are extrapolated from a Gaussian smearing of 0.2 eV. Each energy had a search for lower electronic states. rev-vdW-DF2's also tested for a magnet, and the other methods have spin only where it found one. Wavenumbers are with the slab held still, so by the reduced mass the stretch of a bond to one of its atoms is too low, by up to about half where that atom is much the lighter. Reactants and products are each at their lowest found, and apart, from runs that aren't among those timed here. Atoms count as bonded within 1.22 times the sum of their covalent radii plus 0.1 Å, and hollows of different stacking aren't told apart.", "search": "The learned potential PET-MAD began 18 scans and 40 guesses with the bonds half made, and refined the lowest, which it also tried at 24 other places. Another learned potential climbed from 32 copies of the lowest tops. DFT tried 4 of the lowest paths, and a lower one may exist. Moves between sites and conformers are taken to be faster than the step. One calculator jumped between all these structures, which is the likely cause of any warning on its trajectory's energy.", "known_errors": ["Against 15 barriers of small molecules on Ru, Rh, Ir and NiAl, derived from measurements (three are those of functionals that match molecular beams, one of them RPBE), the mean absolute error was 0.41 eV (46% of the mean size) in rev-vdW-DF2, 0.50 (55%) in r²SCAN+rVV10, 0.35 (39%) in optB88-vdW and 0.16 (18%) in RPBE. On average rev-vdW-DF2 put the 7 from the gas 0.56 eV (77%) too low, the 5 splittings on the surface 0.29 eV (31%) too low and the 3 recombinations 0.28 eV (22%) too high. In rev-vdW-DF2, 29 differences between them of over 0.2 eV (0.87 on average) were 58% off, and 86% had the right sign. So rev-vdW-DF2 missed our pass mark (0.2 eV and 25%, with differences under 50% off and 85% right in sign). RPBE met it. Trends between faces are barely tested. No measured case had a halogen, a precursor or a large ligand, or was on Mo or a silicide.", "In all 26 whole reactions that were checked against tabulated enthalpies (of metal halides, carbonyls and RuO₄), all four methods put the way from the gaseous precursor to the film too far uphill, by a mean 1.6 to 1.9 eV a molecule (47% to 57% of the mean size). Their spread doesn't show this error, and how it's shared among the steps is unknown.", "A random 162 steps were searched again on PET-MAD alone, about three times as hard and from another seed. In rev-vdW-DF2 its top was over 0.1 eV lower (about 14% of a typical barrier) in 24, and that much higher in 11. Only 10 of the lower ones were converged saddles that lead to the products, and those were at most 0.5 eV lower.", "As a test of the program alone, VASP made r²SCAN+rVV10 single points on the same structures for 1099 steps of smaller fragments without spin. Its barriers differed from our DFT code's by a mean 0.004 eV (0.6% of their mean size), and by at most 0.03."], "outcome": "The top is a saddle that was converged on DFT's forces, with a negative curvature along its mode. DFT relaxations from its two sides gave the structures before and after it. Those could stop at 0.05 eV/Å, so either may be a shelf and no true minimum.", "top_above_the_reactants_eV": {"rev-vdW-DF2": 0.59, "r²SCAN+rVV10": 0.66, "optB88-vdW": 0.51, "RPBE": 0.46, "range": "0.20 eV, 36% of their mean size (0.15 eV without RPBE)"}, "reaction_energy_eV": {"rev-vdW-DF2": -0.07, "r²SCAN+rVV10": 0.09, "optB88-vdW": -0.2, "RPBE": -0.04, "range": "0.29 eV, of values near zero (0.29 eV without RPBE)", "signs": "differ"}, "rates": {"about": "By transition-state theory, at kT/h over the highest in free energy of the top and the two sides, with no tunnelling, diffusion or count of equivalent paths. Where two fragments meet, a constant is per site, and is to be multiplied by both coverages. The adsorbate's atoms vibrate harmonically on a rigid slab, with imaginary modes and those under 50 cm⁻¹ raised to that, which understates the entropy of what is loosely bound.", "°C": [200, 300, 400], "forward": {"rev-vdW-DF2_zero_point_change_to_the_top_eV": -0.04, "rev-vdW-DF2_prefactor_over_the_top_at_300_°C_per_s": "3.7e+13", "log10_rate_constant_per_s": {"rev-vdW-DF2": [7.7, 8.8, 9.5], "r²SCAN+rVV10": [7.0, 8.2, 9.0], "optB88-vdW": [8.5, 9.5, 10.1], "RPBE": [9.0, 9.9, 10.5], "range": [2.0, 1.7, 1.5], "range_without_RPBE": [1.5, 1.3, 1.1]}}, "backward": {"rev-vdW-DF2_zero_point_change_to_the_top_eV": -0.03, "rev-vdW-DF2_prefactor_over_the_top_at_300_°C_per_s": "1.6e+13", "log10_rate_constant_per_s": {"rev-vdW-DF2": [6.4, 7.6, 8.5], "r²SCAN+rVV10": [7.4, 8.4, 9.2], "optB88-vdW": [5.9, 7.2, 8.1], "RPBE": [8.1, 9.0, 9.7], "range": [2.2, 1.8, 1.6], "range_without_RPBE": [1.5, 1.2, 1.1]}}}, "in_rev-vdW-DF2": {"apart": {"IrF3*": "Ir to 2 Al and 2 Ir; F to 1 Al (×2)", "IrF2*": "Ir to 2 Al and 2 Ir; F to 1 Al (×2)", "F*": "F to 1 Al"}, "along_the_path": {"before": {"eV_against_the_top_on_the_structures_mesh": -0.57, "parting_Ir1–F2_Å": 2.03, "bonded": "Ir to 2 Al and 2 Ir; F to 1 Al (×2)"}, "top": {"eV_against_the_top_on_the_structures_mesh": 0.0, "parting_Ir1–F2_Å": 2.35, "bonded": "Ir to 2 Al and 2 Ir; F to 1 Al (×2)"}, "after": {"eV_against_the_top_on_the_structures_mesh": -0.66, "parting_Ir1–F2_Å": 2.94, "bonded": "Ir to 2 Al and 2 Ir; F to 1 Al (×2)"}}, "at_the_top": {"bonds_to_the_slab_Å": {"Ir1–Ir(s)": [2.51, 2.52], "Ir1–Al(s)": [2.73, 2.73], "F2–Al(s)": [1.75], "F4–Al(s)": [1.75]}, "own_bonds_Å": {"Ir1–F2": 2.35, "Ir1–F3": 1.88, "Ir1–F4": 2.35}, "bader_charge_e": -1.69, "bader_charges_e": {"Ir1": 0.43, "F2": -0.8, "F3": -0.52, "F4": -0.8}, "work_function_eV": {"clean": 5.22, "with_it": 6.18}, "d_band_centre_of_the_bonded_atoms_when_clean_eV": -1.69, "moment_of_the_cell_μB": 1.17, "largest_move_of_a_slab_atom_Å": 0.53, "wavenumbers_cm-1": "143i 39 60 87 102 128 144 159 191 489 491 612", "structure_Å": "Ir1 0.00 0.00 1.91; F2 1.90 -1.34 2.23; F3 0.00 0.00 3.79; F4 -1.90 1.35 2.23; Al(s) -1.90 1.34 0.48; Al(s) 1.91 -1.35 0.48; Ir(s) 0.85 1.19 -0.14; Ir(s) -0.84 -1.19 -0.14"}}, "notes": ["Past the top further bonds part, to give IrF* + 2 F*, so the path doesn't end at the equation's products, and any backward rate follows only from detailed balance."], "run_times": ["a search for a fragment's poses with the learned potential PET-MAD (68 atoms): 252 s on 16 vCPUs (AMD EPYC).", "a search for a step's saddles with the learned potential PET-MAD (68 atoms): 345 s on 16 vCPUs (AMD EPYC).", "rev-vdW-DF2 search for a saddle and its ends in our DFT code, with the learned potential PET-MAD choosing the steps, 2 runs (68 atoms): 363 to 996 s each on 16 vCPUs (AMD EPYC).", "rev-vdW-DF2 relaxation of a slab in our DFT code (64 atoms): 18 s on 16 vCPUs (AMD EPYC).", "rev-vdW-DF2 single point on a slab in our DFT code, with a search for lower electronic states, 3 runs (64 to 68 atoms): 18 to 173 s each on 16 vCPUs (AMD EPYC).", "r²SCAN+rVV10 single point on a slab in our DFT code, with a search for lower electronic states, 2 runs (64 to 68 atoms): 67 to 249 s each on 16 vCPUs (AMD EPYC).", "optB88-vdW single point on a slab in our DFT code, with a search for lower electronic states, 2 runs (64 to 68 atoms): 24 to 122 s each on 16 vCPUs (AMD EPYC).", "RPBE single point on a slab in our DFT code, with a search for lower electronic states, 2 runs (64 to 68 atoms): 18 to 84 s each on 16 vCPUs (AMD EPYC).", "searches for saddles and their ends with a learned potential, and not DFT (68 atoms): 5 s on one shared H100.", "rev-vdW-DF2 force constants of an adsorbate by finite differences in our DFT code (68 atoms): 489 s on 16 vCPUs (AMD EPYC)."]}